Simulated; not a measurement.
{"formula": "Zr2Au", "space_group": "C2/m", "property": "electric field gradients and quadrupole couplings", "method": {"name": "r²SCAN", "program": "dft", "known_error": "These runs use's own PAW data, which differ from the ground state's."}, "notes": ["The gradients are for atoms at rest. Vzz is the tensor's principal value of largest size. A coupling is the size of eQVzz/h, for the isotope's tabulated quadrupole moment Q (Stone, IAEA, INDC(NDS)-0833, 2021). A site's number counts its element's sites in the structure's order.", "Spin–orbit coupling is left out, which can move the gradients at and beside Au. In our tests it moved some heavy elements' by next to nothing, and Bi's in Bi₂Se₃ by over half."], "caution": "Some of these results are doubtful; see the notes after them.", "values": {"sites": {"Zr1": {"Vzz_1e21_V_per_m2": 1.57, "asymmetry": 0.86, "isotope": "91Zr", "quadrupole_coupling_size_MHz": 6.69, "highest_NQR_line_MHz": 1.81}, "Zr2": {"Vzz_1e21_V_per_m2": 2.77, "asymmetry": 0.93, "isotope": "91Zr", "quadrupole_coupling_size_MHz": 11.8, "highest_NQR_line_MHz": 3.16}, "Au": {"Vzz_1e21_V_per_m2": -19.8, "asymmetry": 0.7, "Vzz_axis": "at 50° to its shortest bond (to Zr)", "isotope": "197Au", "quadrupole_coupling_size_MHz": 262, "highest_NQR_line_MHz": 141}}}, "structure": {"cell": {"a": 11.86, "b": 3.274, "c": 6.718, "beta": 104.63}, "sites": [["Zr", "4i", 0.1508, 0, 0.0641], ["Zr", "4i", 0.1677, 0, 0.5996], ["Au", "4i", 0.4827, 0, 0.7171]], "relaxed_in": "r²SCAN", "starting_structure": "a calculated one from the Alexandria database"}, "ground_state": {"method": "r²SCAN", "program": "dft", "energy_above_hull_meV_per_atom": 0, "magnetic_order": "none"}, "notes_on_the_results": {"notes": ["By Löwdin's projections in the DFT code, Au's d orbitals hold 9.56 electrons, and dxy + dx²−y² − (dxz + dyz)/2 − dz² is 0.00, with z along the axis of Vzz. These counts move charge from anions to cations, so they compare only between sites with like neighbours, and to about 0.03 electron. A positive imbalance makes Vzz more positive, but uneven p orbitals, which aren't counted, often outweigh it.", "The gradient at Au is less sure than the known error says. Those of linear gold(I) were 11 to 38% too small, and those of square-planar gold(III) up to 1.9 mm/s off, most of all where the measured one is near zero.", "At Zr1 and Zr2, a coarser mesh of k-points may change the gradient by up to a quarter, or by 0.04 × 10²¹ V/m² where it is small.", "Where the asymmetry is near 1, Vzz's sign and axis say little."]}, "run_times": {"this_property": ["r²SCAN single point with electric field gradients (6 atoms, 3,600 k-points): 59 s on 16 vCPUs (Intel Xeon).", "r²SCAN single point with electric field gradients on a coarser k-mesh as a check (6 atoms, 1,600 k-points): 2.0 min on 4 vCPUs (Intel Xeon).", "r²SCAN single point (6 atoms, 768 k-points): 35 s on 4 vCPUs (AMD EPYC).", "Together these used 26 vCPU-minutes."]}}